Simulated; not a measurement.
{"material": "amorphous Hf₈₀Sr₁₁Si₉ oxynitride with 17% N", "family": "amorphous high-κ oxides", "design": {"base": "Hf", "second": "Si", "second_percent": 9, "third": "Sr", "third_percent": 11, "fourth": null, "fourth_percent": 0, "nitrogen": 17}, "nominal_atomic_percent": {"Hf": 29.18, "N": 10.8, "O": 52.73, "Si": 3.28, "Sr": 4.01}, "method": "One cell of this glass, which learned potentials quenched from the melt and DFT then relaxed. One cell's values scatter about the glass's. Springs kept the hot anions from pairing. So fast a quench leaves more disorder than a real glass has, and the composition may really crystallise or unmix. VASP then calculated the cells in r²SCAN+rVV10 at one k-point, without spin. A cell counts as relaxed if no force is over 0.15 eV/Å. A learned potential proposes how the ions follow a strain or a field, and directions in which it slides are pinned. That can leave one cell's modulus a fifth too high. The moduli are Voigt's averages, an upper bound. Neighbours are counted within 1.32 times the cation's usual distance to its three nearest anions, and their means are over the cations. The mean bond length averages each kind of bond's median. The formation energy is from the elements' crystals and molecules, whose runs had their own cutoff and k-meshes, with no correction. The electrons' responses are plain r²SCAN's. The spectrum is of independent electrons on a finer mesh, with the empty bands raised by HSE06's shift. Tauc's line is fitted where α is 30,000 to 200,000 per cm, and no gap is given where it ends well below the cells' lowest transitions. The index is at 633 nm, from ε∞ in a finite field, with that spectrum's dispersion.", "check_against_measurements": {"summary": "Against measurements on dense films and bulk glasses of oxides and oxynitrides, this method's mean error, and its root-mean-square error in a change, were: density 1% low and 5% (45 cases); Young's modulus 18% low and 21% (29 cases); index 1% high and 3% (34 cases); dielectric constant κ 3% low and 37% (76 cases); Tauc gap 13% low and 23% (31 cases, and 1 with no value). Over amorphous materials of all sorts, they were 1% high and 2% for 50 bond lengths, and 1% high and 13% for 53 coordination numbers. No formation energy or thermal conductivity was compared.", "properties": {"density": {"bar": "met", "least_change_taken_as_resolved": "12%"}, "Young's modulus": {"bar": "missed, with an error in a change of 21% (23% among films), against a bar of 11% and 64% for predicting no change", "least_change_taken_as_resolved": "26%"}, "refractive index": {"bar": "missed, with an error in a change of 4.1% among films, against a bar of 3.5% and 19% for predicting no change", "least_change_taken_as_resolved": "7%"}, "dielectric constant κ": {"bar": "missed, with an error in a change of 37% (45% among films), against a bar of 15% and 90% for predicting no change", "least_change_taken_as_resolved": "57%"}, "Tauc gap": {"bar": "missed, with an error in a change of 23%, against a bar of 9% and 39% for predicting no change", "least_change_taken_as_resolved": "26%"}, "mean bond length": {"bar": "missed, with an error in a change of 2.7% among films, against a bar of 2% and 22% for predicting no change", "least_change_taken_as_resolved": "4%"}, "mean coordination number": {"bar": "missed, with an error in a change of 13% (15% among films), against a bar of 10% and 69% for predicting no change", "least_change_taken_as_resolved": "17%"}}}, "atoms_in_the_cell": {"Hf": 31, "N": 12, "O": 54, "Si": 3, "Sr": 4}, "density_g_per_cm3": 8.008, "youngs_modulus_gpa": 125.776, "mean_coordination": 5.658, "mean_bond_length_angstrom": 2.136, "formation_energy_ev_per_atom": -3.217, "bulk_modulus_gpa": 101.282, "shear_modulus_gpa": 48.636, "failures": [], "structure_from_the_learned_potential": {"cubic_cell_side_angstrom": 11.345, "positions_angstrom": {"Hf": [[3.299, 0.945, 5.987], [10.021, 9.487, 3.038], [9.385, 10.942, 11.159], [0.827, 0.707, 0.783], [0.638, 0.245, 8.479], [5.825, 9.944, 0.155], [5.811, 10.615, 8.115], [2.362, 9.092, 9.991], [8.119, 7.912, 6.08], [4.546, 4.147, 7.813], [7.931, 8.445, 9.631], [6.792, 2.156, 6.773], [9.217, 5.334, 3.391], [8.832, 10.855, 7.369], [3.284, 6.072, 10.258], [9.6, 3.252, 0.104], [5.253, 1.871, 2.561], [5.247, 7.559, 7.971], [3.807, 7.904, 1.575], [1.399, 3.47, 6.899], [10.68, 5.589, 8.6], [6.954, 2.006, 10.273], [1.487, 3.478, 10.115], [3.911, 1.169, 11.121], [2.094, 2.519, 3.226], [7.766, 7.645, 1.301], [2.338, 6.609, 7.139], [2.175, 9.07, 4.162], [7.28, 5.382, 9.361], [1.44, 6.073, 4.076], [5.207, 9.371, 5.095]], "N": [[5.178, 5.559, 9.314], [1.996, 7.64, 5.417], [0.672, 9.493, 8.873], [7.68, 6.735, 10.856], [2.057, 4.899, 8.508], [9.508, 4.375, 1.693], [7.857, 3.8, 10.462], [7.24, 9.658, 6.961], [3.238, 7.665, 8.791], [7.884, 9.503, 0.202], [8.535, 1.356, 0.051], [5.932, 9.024, 9.503]], "O": [[0.365, 9.834, 3.911], [8.061, 0.671, 5.668], [10.024, 7.495, 9.31], [7.44, 0.767, 8.32], [0.724, 2.371, 8.485], [1.48, 2.138, 5.266], [8.967, 11.2, 3.387], [4.314, 6.009, 6.806], [3.371, 10.485, 4.984], [6.02, 2.913, 8.541], [5.412, 0.274, 10.002], [5.847, 8.392, 1.518], [2.273, 11.253, 10.757], [3.806, 1.675, 4.003], [10.842, 4.45, 6.84], [7.299, 7.121, 8.065], [10.764, 10.604, 1.3], [2.381, 0.176, 7.543], [11.089, 0.383, 10.336], [5.19, 3.778, 2.816], [3.289, 2.633, 9.964], [2.016, 7.534, 2.641], [8.873, 5.155, 8.017], [9.092, 10.177, 9.269], [4.587, 9.326, 7.074], [8.842, 8.579, 4.399], [1.965, 7.591, 11.172], [1.955, 5.029, 5.735], [9.819, 8.876, 7.095], [3.842, 9.312, 0.166], [9.698, 7.922, 1.795], [10.937, 6.293, 3.615], [1.863, 4.448, 2.986], [0.356, 7.089, 7.61], [10.84, 4.584, 10.266], [0.552, 1.412, 2.714], [7.424, 6.177, 2.76], [5.232, 0.679, 6.597], [4.187, 8.488, 3.567], [0.319, 2.531, 0.198], [10.66, 0.323, 7.009], [5.562, 2.433, 0.38], [3.3, 2.767, 7.03], [2.818, 1.714, 1.433], [5.118, 0.119, 1.318], [8.507, 5.836, 5.621], [6.13, 7.632, 5.6], [6.467, 10.445, 4.072], [6.933, 1.602, 3.558], [4.299, 6.268, 0.684], [8.502, 3.073, 6.764], [2.055, 4.914, 11.311], [9.595, 3.854, 4.703], [5.732, 3.745, 6.189]], "Si": [[10.927, 8.424, 8.235], [7.586, 0.241, 4.141], [9.232, 4.439, 6.277]], "Sr": [[5.68, 5.447, 4.545], [10.42, 1.503, 4.71], [0.169, 6.208, 0.962], [6.214, 4.752, 0.964]]}}, "structure_relaxed_by_dft": {"cubic_cell_side_angstrom": 11.322, "positions_angstrom": {"Hf": [[3.293, 0.96, 5.954], [10.009, 9.453, 3.034], [9.374, 10.903, 11.144], [0.839, 0.68, 0.753], [0.655, 0.244, 8.461], [5.827, 9.948, 0.147], [5.782, 10.585, 8.095], [2.384, 9.084, 9.947], [8.078, 7.887, 6.077], [4.551, 4.092, 7.843], [7.943, 8.397, 9.643], [6.794, 2.14, 6.744], [9.185, 5.365, 3.407], [8.808, 10.829, 7.344], [3.293, 6.069, 10.29], [9.606, 3.259, 0.136], [5.239, 1.853, 2.536], [5.24, 7.504, 7.963], [3.789, 7.937, 1.561], [1.378, 3.458, 6.866], [10.741, 5.556, 8.571], [6.965, 1.983, 10.248], [1.468, 3.481, 10.103], [3.911, 1.223, 11.047], [2.09, 2.499, 3.185], [7.726, 7.616, 1.324], [2.32, 6.599, 7.125], [2.183, 9.061, 4.145], [7.293, 5.339, 9.334], [1.459, 6.064, 4.061], [5.199, 9.359, 5.115]], "N": [[5.174, 5.553, 9.316], [2.04, 7.631, 5.403], [0.668, 9.462, 8.859], [7.664, 6.686, 10.856], [1.858, 4.923, 8.499], [9.537, 4.409, 1.713], [7.858, 3.781, 10.476], [7.192, 9.672, 6.859], [3.241, 7.622, 8.789], [7.885, 9.458, 0.223], [8.534, 1.351, 0.066], [5.937, 9.004, 9.487]], "O": [[0.351, 9.812, 3.951], [8.063, 0.661, 5.631], [10.034, 7.453, 9.321], [7.429, 0.761, 8.3], [0.745, 2.347, 8.477], [1.48, 2.127, 5.23], [8.938, 11.165, 3.334], [4.286, 5.947, 6.833], [3.376, 10.454, 5.003], [6.074, 2.937, 8.53], [5.394, 0.291, 9.955], [5.818, 8.394, 1.489], [2.269, 11.296, 10.618], [3.786, 1.631, 3.962], [10.832, 4.423, 6.788], [7.31, 7.105, 8.07], [10.774, 10.533, 1.289], [2.403, 0.177, 7.528], [11.059, 0.38, 10.307], [5.116, 3.762, 2.803], [3.349, 2.74, 9.887], [2.0, 7.541, 2.639], [8.903, 5.119, 8.0], [9.045, 10.149, 9.257], [4.567, 9.289, 7.095], [8.803, 8.564, 4.392], [2.012, 7.607, 11.185], [1.943, 5.033, 5.73], [9.744, 8.841, 7.113], [3.817, 9.372, 0.166], [9.667, 7.85, 1.832], [10.926, 6.293, 3.652], [1.854, 4.429, 2.98], [0.329, 7.093, 7.529], [10.818, 4.579, 10.272], [0.554, 1.376, 2.688], [7.358, 6.156, 2.79], [5.223, 0.69, 6.567], [4.201, 8.48, 3.552], [0.325, 2.509, 0.199], [10.642, 0.303, 6.996], [5.555, 2.437, 0.37], [3.285, 2.779, 6.998], [2.798, 1.703, 1.38], [5.096, 0.152, 1.287], [8.488, 5.83, 5.634], [6.077, 7.586, 5.646], [6.426, 10.442, 4.041], [6.927, 1.624, 3.543], [4.304, 6.28, 0.716], [8.511, 3.041, 6.76], [2.055, 4.903, 11.315], [9.54, 3.85, 4.682], [5.724, 3.728, 6.192]], "Si": [[10.893, 8.395, 8.221], [7.567, 0.243, 4.107], [9.213, 4.43, 6.279]], "Sr": [[5.572, 5.436, 4.543], [10.388, 1.508, 4.68], [0.157, 6.228, 0.965], [6.192, 4.743, 0.964]]}}, "run_times": ["melt and quench on the learned potential PET-MAD-S 1.6 (with VASP's single points, to correct its pressure), 6 runs (96 to 104 atoms): 7,044 to 15,306 s each on 4 vCPUs (AMD EPYC).", "r²SCAN+rVV10 relaxation in VASP, 6 runs (96 to 104 atoms): 285 to 1,349 s each on 16 vCPUs (AMD EPYC).", "r²SCAN response to a field in VASP, 4 runs (96 to 104 atoms): 1,632 to 2,970 s each on 16 vCPUs (AMD EPYC).", "r²SCAN+rVV10 force constants in VASP, 4 runs (96 to 104 atoms): 701 to 1,195 s each on 16 vCPUs (AMD EPYC).", "r²SCAN+rVV10 elastic constants in VASP, 6 runs (96 to 104 atoms): 929 to 2,679 s each on 16 vCPUs (AMD EPYC, Intel Xeon).", "HSE06 levels in VASP, 4 runs (96 to 104 atoms): 181 to 368 s each on 16 vCPUs (AMD EPYC).", "r²SCAN optical spectrum in VASP, 4 runs (96 to 104 atoms): 414 to 1,140 s each on 16 vCPUs (AMD EPYC, Intel Xeon)."]}